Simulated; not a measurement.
{"formula": "YCuMgSe3", "space_group": "Cmcm", "property": "refractive index and optical absorption", "method": {"name": "r²SCAN by independent particles, moved to HSE06's gap, without excitons, local fields, phonons or spin–orbit coupling", "program": "dft", "known_error": "In our tests on 54 crystals with direct gaps over 1.2 eV, it missed the refractive index measured below the gap by 3% on average, while Abbe numbers were about a quarter too high, and absorption near the edge was often only half the measured."}, "notes": ["The onsets share the error of HSE06's gap. In our tests on 80 compounds of Cu or Ag, HSE06 missed the measured gap by 0.35 eV on average, and was usually too narrow.", "Coordinates of k are in the reciprocal axes of the conventional cell.", "The remaining notes are on the crystal's structure and ground state.", "r²SCAN puts Cu's and Ag's filled d levels too high, so such a compound's gap is typically 0.6 to 1.1 eV too narrow, and can close."], "caution": "Some of these results are doubtful; see the notes after them.", "values": {"refractive_index_at_long_wavelengths": 2.74, "electronic_permittivity": 7.52, "refractive_index_at_589_nm": 3.07, "refractive_index_at_589_nm_by_polarisation": {"along a": 3.07, "along b": 3.14, "along c": 2.99}, "birefringence_at_long_wavelengths": 0.058, "birefringence_at_589_nm": 0.148, "abbe_number": null, "onset_of_direct_absorption_at_1_per_μm_eV": 2.18, "onset_above_band_gap_eV": 0.32, "onset_of_direct_absorption_at_10_per_μm_eV": 3.05, "direct_absorption_at_589_nm_per_μm": 0.77, "efficiency_of_an_ideal_solar_cell_0.5_μm_thick_by_direct_absorption_percent": 17.6}, "structure": {"cell": {"a": 3.85, "b": 12.762, "c": 10.687}, "sites": [["Y", "4a", 0, 0, 0], ["Cu", "4c", 0, 0.4804, 0.25], ["Mg", "4c", 0, 0.7684, 0.25], ["Se", "4c", 0, 0.1018, 0.25], ["Se", "8f", 0, 0.3532, 0.082]], "relaxed_in": "r²SCAN", "starting_structure": "a calculated one from the Open Quantum Materials Database"}, "ground_state": {"method": "r²SCAN", "program": "dft", "energy_above_hull_meV_per_atom": 104, "magnetic_order": "none"}, "notes_on_the_results": {"notes": ["Every transition is moved up by 0.55 eV, which makes the least direct gap 1.95 eV, as in HSE06. The band gap in HSE06 is 1.86 eV, and without phonons nothing is absorbed between the two.", "The transition across r²SCAN's least direct gap, at the zone-boundary point k = (0, 1, 0), is weak: its Kane energy 2|p|²/m is 0.12 eV, as a mean over polarisations (0.35 along a, 0.00 along b and 0.00 along c). The first transition at that point whose mean Kane energy is 1 eV or more lies 1.34 eV higher.", "Some polarisation reaches 1 per μm at 2.02 eV, and at 2.24 eV all of them do, a spread of 0.22 eV. By axis, it is first reached at 2.02 eV along a, 2.24 eV along b and 2.14 eV along c.", "Up to 9 eV, the mean ε₂, smoothed by 0.1 eV, has peaks of 11 at 4.0 eV and 9.2 at 5.7 eV.", "Light of 589 nm lies above the direct gap, so the index there is the real part of a complex one, which we haven't tested and which can change fast with the wavelength. The mean index rises by 0.2398 from 656 to 486 nm, for an Abbe number of 8.6, which doesn't count, since the crystal absorbs at or near those wavelengths.", "Sunlight (AM1.5G) offers 18.1 mA/cm² above the band gap of 1.86 eV, of which a film 500 nm thick on a mirror, with no reflection at its front, absorbs 12.4 by direct transitions. With only the radiative loss of a perfect absorber with that gap, a film's efficiency would be 17.6%."]}, "run_times": {"this_property": ["HSE06 single point with band energies (12 atoms, 96 k-points, bands at 1 k-point): 27 s on 16 vCPUs (Intel Xeon).", "r²SCAN single point with independent-particle optics (12 atoms, 80 k-points, 40-point k-mesh for the optics, 148 bands, k·p interpolation between the k-points): 83 s on 4 vCPUs (Intel Xeon).", "r²SCAN single point with independent-particle optics (12 atoms, 80 k-points, 1 k-point for the optics, 28 empty bands): 25 s on 4 vCPUs (Intel Xeon).", "Together these used 14 vCPU-minutes."]}}